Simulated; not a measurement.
{"formula": "Dy6Ni2Ga", "space_group": "Immm", "property": "Bader charges", "method": {"name": "r²SCAN, with Bader's analysis of the density", "program": "our DFT code", "known_error": "In our tests on ten compounds of lanthanides with 4f in the core, our DFT code's charge on the lanthanide was 0.03 to 0.08 e higher than VASP's, and no other element's differed by more."}, "notes": ["Sites are numbered by element in the order of the structure's list, and are given only where an element's atoms differ by 0.05 e or more.", "A Bader charge is not an oxidation state: in a salt it's usually smaller, and in an alloy it also counts how the atoms share the space.", "Our own script averages the atoms' charges, and gives any maximum of the density on a bond between two like atoms of a non-metal or metalloid to those atoms.", "Electrons between the atoms, as in an electride, count as an atom's unless the density has a maximum there.", "The remaining notes are on the crystal's structure and ground state.", "Dy is calculated as trivalent, with its 4f electrons held in the core, so their moment and levels are left out. Its PAW file is pslibrary's, regenerated with an added f projector that was set by agreement with VASP."], "values": {"mean_charges_e": {"Dy": 0.94, "Ni": -1.79, "Ga": -2.06}, "charges_of_unlike_sites_e": {"Dy1": 0.74, "Dy2": 1.03, "Dy3": 1.06, "Ga1": -2.19, "Ga2": -1.93}, "mean_basin_volumes_Å3": {"Dy": 22.5, "Ni": 23.8, "Ga": 35.0}}, "structure": {"cell": {"a": 9.201, "b": 9.587, "c": 9.855}, "sites": [["Dy", "8l", 0, 0.304, 0.234], ["Dy", "8m", 0.1929, 0, 0.1725], ["Dy", "8n", 0.2861, 0.3208, 0], ["Ni", "4g", 0, 0.1503, 0], ["Ni", "4i", 0, 0, 0.3775], ["Ga", "2b", 0, 0.5, 0.5], ["Ga", "2d", 0.5, 0, 0.5]], "relaxed_in": "r²SCAN", "starting_structure": "a calculated one from the Materials Project"}, "ground_state": {"method": "r²SCAN", "program": "our DFT code", "energy_above_hull_meV_per_atom": 4, "magnetic_order_without_4f_moments": "none"}, "run_times": {"this_property": ["Our DFT code, r²SCAN single point with Bader charges (18 atoms, 6×6×6 k-mesh): 36 s on 16 vCPUs (AMD EPYC)."]}}